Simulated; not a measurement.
{"formula": "Ni3P", "space_group": "I-4", "property": "Raman spectrum", "method": {"name": "harmonic modes at Γ, from force constants by perturbation theory in r²SCAN", "program": "The DFT code, with our own scripts for the modes and their symmetries", "known_error": "In our tests on 8 metals, half of 23 measured Raman lines were met within 2.1%, but three were 13 to 15% off."}, "notes": ["Only a few kinds of bond are examined in naming a mode's motion, so it may also stretch others.", "The lines' areas aren't calculated.", "The k-points can move a metal's low modes far: in our tests a denser mesh raised one by half in one metal, and made a large imaginary one real in another."], "caution": "Some of these results are doubtful; see the notes after them.", "structure": {"cell": {"a": 8.866, "c": 4.328}, "sites": [["Ni", "8g", 0.0327, 0.1344, 0.2264], ["Ni", "8g", 0.0768, 0.6118, 0.0084], ["Ni", "8g", 0.1675, 0.7204, 0.4953], ["P", "8g", 0.0487, 0.2149, 0.7309]], "relaxed_in": "r²SCAN", "starting_structure": "a measured one from the Crystallography Open Database"}, "values": {"lines_allowed_by_symmetry": 34, "strongest_line_cm-1": null, "strongest_line_percent_of_area": null, "strongest_line_efficiency_1e-9_per_cm_per_sr": null, "total_efficiency_1e-9_per_cm_per_sr": null, "lines": [{"frequency_cm-1": 99, "symmetry": "A", "kinetic_energy_and_motion": "Ni 84%, P 16%"}, {"frequency_cm-1": 109, "symmetry": "E", "kinetic_energy_and_motion": "Ni 96%"}, {"frequency_cm-1": 124, "symmetry": "E", "kinetic_energy_and_motion": "Ni 92%"}, {"frequency_cm-1": 132, "symmetry": "B", "kinetic_energy_and_motion": "Ni 88%"}, {"frequency_cm-1": 143, "symmetry": "E", "kinetic_energy_and_motion": "Ni 94%"}, {"frequency_cm-1": 147, "symmetry": "A", "kinetic_energy_and_motion": "Ni 92%"}, {"frequency_cm-1": 148, "symmetry": "B", "kinetic_energy_and_motion": "Ni 95%"}, {"frequency_cm-1": 157, "symmetry": "A", "kinetic_energy_and_motion": "Ni 95%"}, {"frequency_cm-1": 165, "symmetry": "B", "kinetic_energy_and_motion": "Ni 96%"}, {"frequency_cm-1": 166, "symmetry": "E", "kinetic_energy_and_motion": "Ni 98%"}, {"frequency_cm-1": 172, "symmetry": "A", "kinetic_energy_and_motion": "Ni 99%"}, {"frequency_cm-1": 177, "symmetry": "B", "kinetic_energy_and_motion": "Ni 93%"}, {"frequency_cm-1": 190, "symmetry": "E", "kinetic_energy_and_motion": "Ni 93%"}, {"frequency_cm-1": 195, "symmetry": "A", "kinetic_energy_and_motion": "Ni 97%"}, {"frequency_cm-1": 202, "symmetry": "E", "kinetic_energy_and_motion": "Ni 92%"}, {"frequency_cm-1": 215, "symmetry": "A", "kinetic_energy_and_motion": "Ni 79%, P 21%"}, {"frequency_cm-1": 220, "symmetry": "B", "kinetic_energy_and_motion": "Ni 95%"}, {"frequency_cm-1": 226, "symmetry": "B", "kinetic_energy_and_motion": "Ni 100%"}, {"frequency_cm-1": 233, "symmetry": "B", "kinetic_energy_and_motion": "Ni 96%"}, {"frequency_cm-1": 233, "symmetry": "A", "kinetic_energy_and_motion": "Ni 99%"}, {"frequency_cm-1": 237, "symmetry": "E", "kinetic_energy_and_motion": "Ni 91%"}, {"frequency_cm-1": 240, "symmetry": "A", "kinetic_energy_and_motion": "Ni 93%"}, {"frequency_cm-1": 268, "symmetry": "E", "kinetic_energy_and_motion": "Ni 96%"}, {"frequency_cm-1": 270, "symmetry": "A", "kinetic_energy_and_motion": "Ni 97%"}, {"frequency_cm-1": 271, "symmetry": "B", "kinetic_energy_and_motion": "Ni 96%"}, {"frequency_cm-1": 326, "symmetry": "A", "kinetic_energy_and_motion": "P 73%, Ni 27%; stretches Ni–P"}, {"frequency_cm-1": 337, "symmetry": "E", "kinetic_energy_and_motion": "P 77%, Ni 23%; stretches Ni–P"}, {"frequency_cm-1": 348, "symmetry": "B", "kinetic_energy_and_motion": "P 72%, Ni 28%; stretches Ni–P"}, {"frequency_cm-1": 363, "symmetry": "B", "kinetic_energy_and_motion": "P 80%, Ni 20%; stretches Ni–P"}, {"frequency_cm-1": 370, "symmetry": "E", "kinetic_energy_and_motion": "P 78%, Ni 22%; stretches Ni–P"}, {"frequency_cm-1": 386, "symmetry": "A", "kinetic_energy_and_motion": "P 69%, Ni 31%; stretches Ni–P"}, {"frequency_cm-1": 402, "symmetry": "E", "kinetic_energy_and_motion": "P 82%, Ni 18%; stretches Ni–P"}, {"frequency_cm-1": 405, "symmetry": "B", "kinetic_energy_and_motion": "P 90%; stretches Ni–P"}, {"frequency_cm-1": 423, "symmetry": "A", "kinetic_energy_and_motion": "P 91%; stretches Ni–P"}], "optical_modes_by_where_symmetry_allows_them": {"Raman": "12A", "Raman and infrared": "11B + 11E"}}, "ground_state": {"method": "r²SCAN", "program": "dft", "energy_above_hull_meV_per_atom": 0, "magnetic_order": "none"}, "notes_on_the_results": {"notes": ["In r²SCAN the crystal has no gap, so any laser would be in resonance.", "A separate calculation of its harmonic spectrum, by frozen waves, found no imaginary mode at its own wavevectors."]}, "run_times": {"this_property": ["r²SCAN DFPT Γ-point phonons with their ground state (16 atoms, 648 k-points): 13 min on one H100 GPU."]}}